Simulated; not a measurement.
{"formula": "Bi2FeSnO6", "space_group": "P2_1/c", "property": "magnetic ordering temperature, exchange couplings and magnons", "method": {"name": "r²SCAN+U (U = 2.5 eV on Fe) fit to collinear orders' energies, with a classical Monte Carlo", "program": "The DFT code and UppASD 6.0.2", "known_error": "On oxides and fluorides with a U it was mostly too low, and came within a quarter of the measured ordering temperature for 7 of 9 in our first test but only 1 of 11 in a second, where it gave 0.1 to 2 times the measured one, and it was far too high for a ferromagnetic iodide."}, "notes": ["The couplings are from the energies of collinear orders, with the relaxed crystal held. 17 runs were made, in cells of up to 40 atoms. The k-meshes have 16 to 36 points.", "The magnons are from linear spin-wave theory without anisotropy.", "The Curie–Weiss temperature is much rougher than an ordering temperature, and can have the wrong sign where couplings compete.", "A coupling's neighbours are the number of such pairs that an atom of its first site has, on average.", "With the same couplings, quantum spins S would have mean-field and Curie–Weiss temperatures (S + 1)/S times as large as these classical ones.", "With a U the couplings and magnons may still be too strong. Classical spins order too low, which can hide that in the temperature.", "The values leave out spin–orbit coupling.", "The remaining notes are on the crystal's structure and ground state.", "In our tests on oxides, the gap in r²SCAN with a U missed measured ones by 0.5 eV on average, and was about as often too wide as too narrow.", "With spin–orbit coupling a gap in r²SCAN+U is usually too narrow, so it needn't be nearer the real one than the gap without.", "r²SCAN+U can choose the wrong magnetic order, or give one to a crystal that really has none."], "values": {"neel_temperature_K": 10, "mean_field_temperature_K": 14, "curie_weiss_temperature_K": -18, "model_keeps_the_order": true, "magnon_bandwidth_meV": 2.2, "fastest_magnon_speed_km_per_s": 1.3, "slowest_magnon_speed_km_per_s": 0.7, "mean_spins_with_what_they_induce_μB": {"Fe": 4.0}, "chief_couplings": [{"pair": "Fe–Fe", "distance_Å": 5.54, "neighbours": 2, "spins": "parallel", "J_meV": -0.26}, {"pair": "Fe–Fe", "distance_Å": 5.63, "neighbours": 4, "spins": "opposed", "J_meV": -0.48}, {"pair": "Fe–Fe", "distance_Å": 5.69, "neighbours": 4, "spins": "opposed", "J_meV": -0.56}, {"pair": "Fe–Fe", "distance_Å": 6.02, "neighbours": 2, "spins": "parallel", "J_meV": -0.16}, {"pair": "Fe–Fe", "distance_Å": 7.83, "neighbours": 2, "spins": "parallel", "J_meV": 0.04}, {"pair": "Fe–Fe", "distance_Å": 8.18, "neighbours": 2, "spins": "parallel", "J_meV": 0.07}]}, "structure": {"cell": {"a": 5.539, "b": 6.016, "c": 9.507, "beta": 124.6}, "sites": [["Bi", "4e", 0.2384, 0.0469, 0.7502], ["Fe", "2a", 0, 0, 0], ["Sn", "2d", 0.5, 0, 0.5], ["O", "4e", 0.1348, 0.1723, 0.453], ["O", "4e", 0.279, 0.7004, 0.4451], ["O", "4e", 0.3681, 0.0389, 0.2476]], "relaxed_in": "r²SCAN+U (U = 2.5 eV on Fe)", "starting_structure": "a calculated one from the Alexandria database"}, "ground_state": {"method": "r²SCAN+U", "program": "dft", "energy_above_hull_meV_per_atom": 63, "magnetic_order": "antiferromagnetic"}, "notes_on_the_results": {"notes": ["They are fitted to E = −Σ J e·e over pairs of unit vectors, so a positive J favours parallel spins. There are 6 couplings, out to 8.2 Å, which take in those of longer bonds. The fit has no separate term for one bond within that reach, at 8.18 Å, so its coupling is either missing or taken in by others. The fit misses the energies by 0.01 meV per spin, where those energies span 4.2 meV per spin.", "All of one atom's couplings add up to: Fe +3.53 meV. In such a sum each counts as positive where it favours this order. In the model, parallel spins lie 4.2 meV per spin above this order, with the structure held.", "In the model this order is stable against every small turn, so no spiral, canting or other order lies lower."]}, "run_times": {"this_property": ["r²SCAN+U single point, 16 runs (spin-polarised): from 15 s (20 atoms, 36 k-points) to 26 s (40 atoms, 16 k-points) on 16 vCPUs (AMD EPYC), summing to 4.9 min.", "r²SCAN+U single point (20 atoms, 36 k-points, spin-polarised): 25 s on 4 vCPUs (AMD EPYC).", "UppASD, classical Heisenberg Monte Carlo temperature scan with the model's ground state and spin waves (2 spins and 16 couplings per cell, supercells of some thousands of spins): 17 s on 16 vCPUs (Intel Xeon).", "Together these used 85 vCPU-minutes."]}}